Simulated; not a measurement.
{"formula": "SiO2", "space_group": "C2/c", "property": "large polarons", "method": {"name": "r²SCAN, by Fröhlich's model and Feynman's solution of it, from the band masses, the Born charges and the vibrations at Γ", "program": "dft", "known_error": "In our tests on six simple semiconductors and halides, the electrons' coupling lay within 20% of the value that follows from measurements in five (listed by Devreese, arXiv:cond-mat/0004497) and was half of it in CuCl (whose measured phonon we took from memory), and holes, edges of d or f bands and compounds of Pb, Bi or Po weren't tested."}, "notes": ["Masses are in electron masses, at the polar phonons' energy from each band edge, and α is the Fröhlich coupling. The model leaves out short-range forces, which can trap a carrier whatever its α.", "Here k is in the reciprocal vectors of the cell that is given.", "The remaining notes are on the crystal's structure and ground state.", "The measured crystal that matches it was made under high pressure, and may be only metastable at normal pressure.", "A real form can lie above another if it is made at high pressure or temperature. DFT can also misrank two forms, as r²SCAN puts rutile above anatase, and hcp Co above bcc.", "The gap in r²SCAN is typically 20 to 30% too narrow, by our tests."], "caution": "The crystal's structure or ground state is in some doubt; see the notes after the results.", "values": {"electron_frohlich_coupling": 1.61, "electron_polaron_binding_meV": 169, "electron_polaron_mass_m_e": 0.66, "hole_frohlich_coupling": 4.56, "hole_polaron_binding_meV": 503, "hole_polaron_mass_m_e": 16, "mean_longitudinal_polar_phonon_meV": 103}, "structure": {"cell": {"a": 7.148, "b": 12.396, "c": 7.134, "beta": 119.56}, "sites": [["Si", "8f", 0.1822, 0.1415, 0.0725], ["Si", "8f", 0.216, 0.4081, 0.4588], ["O", "4c", 0.25, 0.25, 0], ["O", "4e", 0, 0.3659, 0.25], ["O", "8f", 0.0759, 0.1261, 0.5606], ["O", "8f", 0.209, 0.4617, 0.977], ["O", "8f", 0.2343, 0.3536, 0.6721]], "relaxed_in": "r²SCAN", "starting_structure": "a measured one from the Crystallography Open Database"}, "ground_state": {"method": "r²SCAN", "program": "dft", "energy_above_hull_meV_per_atom": 14, "magnetic_order": "none"}, "notes_on_the_results": {"notes": ["ε∞ is 2.54 and ε₀ is 5.06, and 1/ε∞ − 1/ε₀, as a mean over directions, is 0.196. The longitudinal polar modes that screen most lie between 58 and 156 meV.", "Electrons, at Γ: the conductivity mass is 0.49, and α uses ⟨√m⟩² = 0.48. Summed over the polar modes, α is 1.61, and with a mean phonon of 103 meV the length √(ħ/2mω) is 8.8 Å. The polaron is bound by 169 meV, and its mass is 0.66.", "Holes, at the zone-boundary point k = (0, 1, 0): the conductivity mass is 4.4, and α uses ⟨√m⟩² = 3.9. Summed over the polar modes, α is 4.56, and with a mean phonon of 103 meV the length √(ħ/2mω) is 3.1 Å. The polaron is bound by 503 meV, and its mass is 16. With the band's anisotropy, the coupling adds to the polaron's mass, to first order, as α = 5.15 would in a round band. By direction and band, the masses run from about 2.1 to 8.5 or more, so one mass stands for them only roughly. So heavy a carrier, with so short a length, may really be a small polaron, which this model doesn't describe. Many carriers would lie further from the edge than the band was followed, so the conductivity mass and the polaron's mass are rough. The band is no ellipsoid, and by a rough estimate its warping could change the polaron's mass by a tenth to a fifth.", "Each band within 0.12 eV of an edge is calculated out to 0.4 Å⁻¹ from it, and interpolated smoothly between the calculated directions. The conductivity mass is from the carriers' mean squared speed in those bands, by Boltzmann's weights. Their kT is set to two fifths of the phonons' energy, so that a parabolic band's current would be carried at that energy.", "For the coupling and the range of masses, a band is taken as a parabola in each direction, which understates α and the polaron's mass where it flattens further out. Where it doesn't reach the phonons' energy, the parabola is fitted where it comes nearest to that, and is rough. In the coupling, a split-off band counts by its Boltzmann factor at 300 K, or is left out if it's over 0.04 eV away and flat in some direction. A polaron's mass is the conductivity mass times the factor that Feynman's whole solution gives for the ellipsoid that best fits its band.", "The remaining notes are on the crystal's structure and ground state.", "The crystal lies 14 meV per atom above another structure of this formula, a measured one (COD 9005017) in space group P3_221."]}, "run_times": {"this_property": ["r²SCAN DFPT Γ-point phonons, permittivity and Born charges with their ground state (24 atoms, 40 k-points, further k-points of its own for the field's response): 2.4 min on 4 vCPUs (Intel Xeon 6975P-C).", "r²SCAN single point with band energies, 2 runs (24 atoms, 40 k-points, bands at 105 k-points): 13 to 15 s each on 16 vCPUs (AMD EPYC).", "Together these used 17 vCPU-minutes."]}}